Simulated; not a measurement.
{"formula": "Sr2LaMoO6", "space_group": "C2/m", "property": "band gap", "method": {"name": "HSE06, without phonons or spin–orbit coupling", "program": "dft", "known_error": "In our one test on a magnet of a 4d or 5d metal HSE06's gap was about 2 eV wider than the measured one, and in 44 magnetic insulators of 3d metals it missed by 0.7 eV on average."}, "notes": ["Those differ slightly, which adds to the error of any difference between the runs, and can by itself fail a check.", "Whether the gap is direct is judged in the zone of the magnetic cell, which is twice as large as the crystal's primitive cell and folds its bands.", "An atomic sphere holds only a third to three quarters of a 4d or 5d ion's spin.", "The remaining notes are on the crystal's structure and ground state.", "The gap in r²SCAN+U may be too narrow, but a U on Mo or W can also open a gap in a crystal that is really a metal.", "r²SCAN+U can choose the wrong magnetic order, or give one to a crystal that really has none.", "A U can give moments to a compound with one d electron that really has none, as it does the metal SrVO₃, and VO₂, whose ions really pair."], "caution": "Some of these results are doubtful; see the notes after them.", "values": {"band_gap_eV": 1.6, "gap_type": "indirect", "least_direct_gap_eV": 1.66, "sizes_of_the_largest_moments_within_atomic_spheres_μB": {"Mo": 0.51}}, "structure": {"cell": {"a": 10.136, "b": 5.989, "c": 6.01, "beta": 124.53}, "sites": [["Sr", "4i", 0.2452, 0, 0.7202], ["La", "2a", 0, 0, 0], ["Mo", "2d", 0, 0.5, 0.5], ["O", "4i", 0.285, 0, 0.1799], ["O", "8j", 0.0621, 0.2646, 0.3349]], "relaxed_in": "r²SCAN+U (U = 2.7 eV on Mo)", "starting_structure": "a calculated one from the Alexandria database"}, "ground_state": {"method": "r²SCAN+U", "program": "dft", "energy_above_hull_meV_per_atom": 56, "band_gap_eV": 1.27, "magnetic_order": "antiferromagnetic"}, "notes_on_the_results": {"notes": ["HSE06 can hold up moments and open a false gap in a compound of a 4d or 5d metal that is really a metal, as many ruthenates and molybdates are.", "The remaining notes are on the crystal's structure and ground state.", "Another structure of this formula, one built by analogy with a form of Sr₂GdMoO₆, in space group P2_1/c, lies 9 meV per atom below the crystal."]}, "run_times": {"this_property": ["HSE06 single point with band energies (20 atoms, 24 k-points, bands at 5 k-points, spin-polarised): 62 s on 16 vCPUs (AMD EPYC).", "PBEsol+U single point, 2 runs (20 atoms, 8 k-points, spin-polarised): 13 s each on 4 vCPUs (AMD EPYC).", "PBEsol+U search for the lowest filling of the orbitals (20 atoms, 8 k-points, spin-polarised, light settings): 77 s on 4 vCPUs (AMD EPYC).", "HSE06 single point with band energies (20 atoms, 24 k-points, bands at 5 k-points, spin-polarised): 6.1 min on 16 vCPUs (AMD EPYC).", "Together these used 2.0 vCPU-hours."]}}